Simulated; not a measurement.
{"formula": "Nb2AlC", "space_group": "P6_3/mmc", "property": "sound speeds, the Debye temperature, and rough estimates of the thermal conductivity", "method": {"name": "Christoffel's equation for sound, starting from the crystal as relaxed in r²SCAN", "program": "VASP 6.6.1", "run_in": "r²SCAN", "by_quantity": ["Debye temperature, longitudinal speed of sound, transverse speed of sound: r²SCAN, from the elastic constants"], "in_general": "The elastic constants, from strained cells in the ground state's own method, give the speeds and the Debye temperature. Cahill's model gives the conductivity of a glass, and Slack's formula a rough one for the crystal, with no scattering calculated and the anharmonicity guessed from Poisson's ratio. In our test on 51 measured crystals, with r²SCAN's elastic constants, Slack's was typically off by a factor of 2.6, either way. The ground state's own program gives the stresses. Our own scripts fit the elastic constants to them, and apply the published formulas."}, "values": {"longitudinal_sound_speed_of_a_polycrystal_in_km/s": 7.34, "shear_sound_speed_of_a_polycrystal_in_km/s": 4.32, "Debye_mean_of_the_sound_speeds_in_km/s": 4.78, "highest_sound_speed_in_any_direction_in_km/s": 7.58, "lowest_sound_speed_in_any_direction_in_km/s": 3.91, "acoustic_impedance_of_a_polycrystal_in_MRayl": 47.1, "Debye_temperature_from_the_elastic_constants_in_K": 583, "least_lattice_thermal_conductivity_at_300_K_by_Cahill's_model_in_W/(m_K)": 1.2, "lattice_thermal_conductivity_at_300_K_by_Slack's_formula_in_W/(m_K)": null}, "structure": {"cell": {"a": 3.104, "c": 13.938}, "sites": [["Nb", "4f", "1/3", "2/3", 0.5896], ["Al", "2c", "1/3", "2/3", 0.25], ["C", "2a", 0, 0, 0]], "relaxed_in": "r²SCAN", "starting_structure": "a calculated one from the Materials Project"}, "notes_on_the_results": {"notes": ["Sound, from the elastic constants by VASP's r²SCAN: in a polycrystal 7.34 km/s lengthwise and 4.32 in shear, from a bulk modulus of 186 GPa, a shear modulus of 120 GPa and a density of 6.42 g/cm³. Its acoustic impedance is 47.1 MRayl.", "The three waves' speeds in km/s are 7.14, 4.79 and 4.15 along a; 6.97, 4.79 and 4.79 along c. Over all directions they range from 3.91 to 7.58.", "Debye temperature: 583 K, from a mean speed of 4.78 km/s, which is over the single crystal's directions and weights the slowest waves most.", "Cahill's model gives 1.20 W/(m K) at 300 K for the conductivity that its lattice would have as a glass, which is roughly the least that it could have.", "In r²SCAN it is a metal, whose electrons carry and scatter heat, so Slack's estimate is left out."]}, "run_times": {"this_calculation": ["The learned potential PET-OMat, finite-difference Hessian to precondition DFT's relaxation, 4 runs (8 atoms): 8 s each on 4 vCPUs (AMD EPYC), summing to 32 s.", "VASP, r²SCAN relaxation in a fixed cell for the elastic constants, 2 runs (8 atoms, 2,420 k-points, 3 steps): 7.5 to 8.2 min each on 16 vCPUs (AMD EPYC).", "VASP, r²SCAN relaxation in a fixed cell for the elastic constants, 2 runs (8 atoms, 2,420 k-points, 3 steps): 27 to 32 min each on 32 vCPUs.", "Together these used 35 vCPU-hours."]}}